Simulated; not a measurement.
{"formula": "Zn2SnSiP4", "space_group": "I-4", "property": "doping limits", "method": {"name": "r²SCAN supercells of the charged native defects, at one k-point, corrected for their size, and set against HSE06's band edges", "program": "VASP 6.6.1, with our DFT code for the band edges and the permittivity, and pydefect 0.10.1 for the correction", "known_error": "Where two crystals' limits differed by 0.75 eV or more, the one with the lower value had reached the higher measured carrier density in 26 of 26 p-type pairs, mostly against three oxides, and 36 of 47 n-type ones, and in wide gaps the limits can be too hopeful by 0.7 eV or more."}, "notes": ["A limit is the Fermi level at which the first of these native defects costs nothing, and says nothing of whether a dopant dissolves or is shallow.", "The remaining notes are on the crystal's structure and ground state.", "The gap in r²SCAN is typically 20 to 30% too narrow, by our tests."], "caution": "Some of these results are doubtful; see the notes after them.", "values": {"host_band_gap_eV": 1.95, "p_type_limit_above_valence_band_eV": 0.05, "n_type_limit_below_conduction_band_eV": 0.31, "growth_for_these_limits": "the best for each doping"}, "structure": {"cell": {"a": 5.512, "c": 10.9}, "sites": [["Zn", "2a", 0, 0, 0], ["Zn", "2c", 0, 0.5, 0.25], ["Sn", "2b", 0, 0, 0.5], ["Si", "2d", 0, 0.5, 0.75], ["P", "8g", 0.2284, 0.2482, 0.8667]], "relaxed_in": "r²SCAN", "starting_structure": "a calculated one from the Open Quantum Materials Database"}, "ground_state": {"method": "r²SCAN", "program": "our DFT code", "energy_above_hull_meV_per_atom": 9, "magnetic_order": "none"}, "notes_on_the_results": {"notes": ["The limits are from vacancies of Zn, Sn, Si and P; the vacancy of a whole SiP₄ ion; interstitial Zn, Sn, Si and P; the antisites P on Zn, P on Si, P on Sn, Zn on P, Si on Zn, Sn on Zn, Zn on Si, Zn on Sn, Si on P, Sn on P and Sn on Si. Net charges are in brackets, with any spin. With its electrons paired, each is taken at its usual charges, or, if it has none, at growing charges of both signs, up to one that is too great for it, and beyond 4 only as far as its ions' full charges lead. Unpaired electrons are tried where one of those states has a level for them. A listed state needn't be the defect's stable one anywhere in the gap, and at a high charge may include carriers that the host traps beside it. No molecular ion was calculated as an interstitial. The supercell has 48 atoms, and its images lie 10.3 Å apart. There, at one mean-value k-point, away from Γ, VASP relaxed 89 defect structures with PBEsol, and then, with r²SCAN, each defect's best at each charge that it held. A relaxation stops, often at its first step in the second functional, once it is predicted to gain under 4 meV more in the first or 8 meV in the second, and that gain is counted. One that runs out of steps may have up to 50 meV left. The size correction (after Kumagai and Oba) uses a static permittivity of 12.1.", "Aligned by the mean electrostatic potential, HSE06's valence-band top lies 0.30 eV below r²SCAN's, and its conduction-band bottom 0.17 eV above r²SCAN's, whose gap is 1.48 eV with the supercell's settings. These values leave out spin–orbit coupling, which narrows the ground state's gap by 0.02 eV. The chemical potentials are bounded by the crystal's competing phases, calculated in our DFT code with r²SCAN at 0 K. Any lower form of its own formula is ignored. These energies put the crystal 9 meV per atom above its competing phases of other formulas, which is within the functional's error, so it is taken as level with them, which narrows the chemical potentials' range or fixes them.", "p-type limit: 0.05 eV, counted from the valence-band top into the gap. With the Fermi level there, Sn on Zn (2+) costs nothing. By HSE06's edges that is too near the edge to tell whether p-type doping is hindered. This is with chemical potentials, counted from the elements at 0 K, of −0.19 eV for Zn, −0.11 eV for Sn, −0.62 eV for Si and −0.40 eV for P, in equilibrium with solid ZnSiP₂ from the Materials Project, solid ZnSnP₂ from the Materials Project, solid ZnP₂ from the Materials Project and solid Zn₃P₂ from the Materials Project.", "In that growth, with the Fermi level at the valence-band top, the formation energies, in the order in which the donors would pin it, are −0.10 eV for Sn on Zn (2+), 0.03 eV for Si on Zn (2+), 0.17 eV for P on Si (+), 0.54 eV for interstitial Zn (2+), 0.42 eV for P on Sn (+), 1.36 eV for P on Zn (3+), 1.57 eV for Zn on P (3+), 1.32 eV for Zn on P (2+, spin 1/2), 3.30 eV for interstitial Si (4+), 3.59 eV for interstitial Sn (4+), 1.80 eV for P on Zn (2+, spin 1/2), 2.86 eV for interstitial Si (3+, spin 1/2), 6.89 eV for the SiP₄ vacancy (7+, spin 1/2), 8.08 eV for the SiP₄ vacancy (8+), 3.10 eV for interstitial Sn (3+, spin 1/2), 3.25 eV for interstitial P (3+), 1.18 eV for the P vacancy (+), 2.67 eV for interstitial Si (2+), 1.34 eV for Sn on Zn (+, spin 1/2), 1.38 eV for Zn on P (+), 1.64 eV for Si on Zn (+, spin 1/2), 3.36 eV for interstitial P (2+, spin 1/2), 3.36 eV for interstitial Sn (2+), 1.77 eV for interstitial Zn (+, spin 1/2), 2.19 eV for P on Zn (+), 2.90 eV for interstitial P (+), 3.87 eV for interstitial Si (+, spin 1/2) and 4.46 eV for interstitial Sn (+, spin 1/2). Where a defect costs more at a greater charge, by these energies it never takes that charge with the Fermi level in the gap. Sn on Zn (2+) has 4 P at 2.49 Å, where Zn had 4 P at 2.36 Å.", "n-type limit: 0.31 eV, counted from the conduction-band bottom into the gap. With the Fermi level there, Zn on Sn (2−) costs nothing. This is with chemical potentials, counted from the elements at 0 K, of −0.96 eV for Zn, −0.08 eV for Sn, −0.60 eV for Si and −0.03 eV for P, in equilibrium with solid ZnSiP₂ from the Materials Project, solid ZnSnP₂ from the Materials Project, solid SnP from our own calculations and solid ZnSnP₁₄ from the Materials Project. The limit depends on how stable solid SnP really is, for which only a predicted structure was used.", "In that growth, with the Fermi level at the conduction-band bottom, the formation energies, in the order in which the acceptors would pin it, are −0.63 eV for Zn on Sn (2−), −0.51 eV for Zn on Si (2−), −0.21 eV for the Zn vacancy (2−), 1.64 eV for the Sn vacancy (4−), 1.67 eV for the Si vacancy (4−), 1.66 eV for the Sn vacancy (3−, spin 1/2), 1.70 eV for the Si vacancy (3−, spin 1/2), 1.15 eV for Sn on Si (2−), 2.11 eV for the P vacancy (3−), 2.98 eV for the P vacancy (4−, spin 1/2), 0.81 eV for Zn on Sn (−, spin 1/2), 0.86 eV for Zn on Si (−, spin 1/2), 2.07 eV for the P vacancy (2−, spin 1/2), 3.47 eV for interstitial P (3−), 1.20 eV for Si on P (−), 3.65 eV for Zn on P (3−), 1.36 eV for Sn on P (−), 2.94 eV for Zn on P (2−, spin 1/2), 3.38 eV for interstitial P (2−, spin 1/2), 1.82 eV for the P vacancy (−), 2.50 eV for interstitial P (−) and 2.95 eV for Zn on P (−). Where a defect costs more at a greater charge, by these energies it never takes that charge with the Fermi level in the gap. Zn on Sn (2−) has 4 P at 2.37 Å, where Sn had 4 P at 2.51 Å.", "The P vacancy (3+), the P vacancy (2+), Zn on P (5+) and Zn on P (4+) are left out, since each doesn't hold that charge here, and takes electrons from the valence band or from distant atoms. Sn on Si (−) is left out, since it doesn't hold that charge here, and gives electrons to the conduction band or to distant atoms. Whether a defect holds a charge was tested only in PBEsol or r²SCAN, so a state that is left out might be held with the Fermi level between r²SCAN's band edge and HSE06's. The p-type limit lies beyond r²SCAN's own band edge, so such a state could pin the Fermi level sooner. A hole or an electron in a wide orbital that is made of a band's own states is taken to move with that band's edge from r²SCAN to HSE06. The formation energies above include that change, which is 0.30 eV for the SiP₄ vacancy (7+, spin 1/2), 0.59 eV for interstitial Si (4+), 0.30 eV for interstitial Si (3+, spin 1/2), 0.17 eV for Si on Zn (+, spin 1/2), 0.17 eV for the P vacancy (4−, spin 1/2), 0.17 eV for interstitial P (2−, spin 1/2), 0.35 eV for Zn on P (3−), 0.30 eV for Zn on Si (−, spin 1/2), 0.30 eV for Zn on Sn (−, spin 1/2) and 0.35 eV for Sn on Si (2−)."]}, "run_times": {"this_property": ["Our DFT code, r²SCAN single point (8 atoms, 4×4×4 k-mesh): 6 s on 4 vCPUs (Intel Xeon 6975P-C).", "Our DFT code, HSE06 single point with band energies (8 atoms, 5×5×5 k-mesh, bands at 6 k-points): 51 s on 16 vCPUs (AMD EPYC).", "Our DFT code, r²SCAN single point with band energies (8 atoms, 128 k-points, bands at 4 k-points): 5 s on 4 vCPUs (Intel Xeon 6975P-C).", "Our DFT code, r²SCAN DFPT Γ-point phonons, permittivity and Born charges with their ground state (8 atoms, 5×5×5 k-mesh, further k-points of its own for the field's response): 18 s on 16 vCPUs (AMD EPYC).", "pydefect, finite-size charge corrections, 140 runs: 1 to 3 s each on 4 vCPUs, summing to 5.4 min.", "Its runs, timed or not, include those on the perfect crystal, and any on an element, but not those behind its hull of competing phases."]}}